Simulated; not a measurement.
{"formula": "CsNa(ClO3)2", "space_group": "C2/c", "property": "effective masses", "method": {"name": "r²SCAN without spin–orbit coupling or phonons, as the bare bands' conductivity masses, averaged over each edge's carriers at 300 K", "program": "The DFT code and BoltzTraP2 26.3.1", "known_error": "We have no test on bands as narrow as its holes', whose masses depend strongly on the functional, and whose real carriers often hop as small polarons, while in our tests the electrons' masses of 12 semiconductors were 8% off HSE06's."}, "notes": ["A carrier's mass is the harmonic mean over directions.", "The distance to the next band is the least at one k-point, among the states within 0.1 eV of the edge.", "A density-of-states mass gives the effective density of states at 300 K, and can lie under the conductivity mass where a band isn't parabolic.", "Values are capped at 50 mₑ. A heavier mass is only rough, and the interpolation's noise can make it far too light.", "The remaining notes are on the crystal's structure and ground state.", "The gap in r²SCAN is typically 20 to 30% too narrow, by our tests."], "values": {"electron_mass_mₑ": 2.2, "electron_masses_by_direction_mₑ": {"at 4° from the normal to the bc plane": 1.8, "along b": 2.1, "at 4° from c": 3.0}, "electron_density_of_states_mass_mₑ": 2.0, "effective_density_of_conduction_states_at_300_K_per_cm3": 7.2e+19, "conduction_bottom_at": "Γ", "distance_to_the_next_conduction_band_eV": 0.19, "hole_mass_mₑ": 14, "hole_masses_by_direction_mₑ": {"along c": 5.6, "normal to the bc plane": "over 50", "along b": "over 50"}, "hole_density_of_states_mass_mₑ": 12, "effective_density_of_valence_states_at_300_K_per_cm3": 9.9e+20, "valence_top_at": "Γ", "distance_to_the_next_valence_band_eV": 0.04}, "structure": {"cell": {"a": 8.851, "b": 12.798, "c": 7.123, "beta": 109.47}, "sites": [["Cs", "4e", 0, 0.1613, 0.25], ["Na", "4e", 0, 0.526, 0.25], ["Cl", "8f", 0.2342, 0.1115, 0.8243], ["O", "8f", 0.0891, 0.3881, 0.0601], ["O", "8f", 0.1959, 0.2105, 0.7122], ["O", "8f", 0.2122, 0.0249, 0.6759]], "relaxed_in": "r²SCAN", "starting_structure": "a calculated one from the Alexandria database"}, "ground_state": {"method": "r²SCAN", "program": "dft", "energy_above_hull_meV_per_atom": 135, "magnetic_order": "none"}, "notes_on_the_results": {"notes": ["Holes, whose edge lies at Γ: 5.64 mₑ along c, 52 normal to the bc plane and 82 along b, with a harmonic mean of 14.4. Their density-of-states mass, with all bands and valleys, is 11.6 mₑ. At the edge's own wavevector, the next band lies 0.15 eV lower. Among the states within 0.1 eV of the edge, that vertical distance falls to about 0.04 eV."]}, "run_times": {"this_property": ["r²SCAN single point with band energies, 5 runs (20 atoms, 24 k-points): from 10 s (bands at 61 k-points) to 41 s (bands at 234 k-points) on 16 vCPUs (Intel Xeon), summing to 2.1 min.", "BoltzTraP2, band interpolation and Boltzmann transport (20 atoms, 11 bands, 315 irreducible k-points): 7 s on 4 vCPUs (AMD EPYC).", "Together these used 35 vCPU-minutes."]}}